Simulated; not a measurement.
{"formula": "PaPdP2", "space_group": "I4/mmm", "property": "Bader charges", "method": {"name": "r²SCAN, with Bader's analysis of the density", "program": "our DFT code", "known_error": "In our tests on over 100 crystals, our DFT code's and VASP's mean charges of an element differed by 0.01 e in the median, and by about 0.3 e at most, in perchlorates, where our DFT code's match a calculation with all the electrons."}, "notes": ["Sites are numbered by element in the order of the structure's list, and are given only where an element's atoms differ by 0.05 e or more.", "A Bader charge is not an oxidation state: in a salt it's usually smaller, and in an alloy it also counts how the atoms share the space.", "Our own script averages the atoms' charges, and gives any maximum of the density on a bond between two like atoms of a non-metal or metalloid to those atoms.", "Electrons between the atoms, as in an electride, count as an atom's unless the density has a maximum there.", "The values leave out spin–orbit coupling.", "The remaining notes are on the crystal's structure and ground state.", "Few compounds of Pa have been made, so a missing competing phase is likelier than usual.", "DFT can miss strong correlation in the 5f bands of protactinium, so the real states at the Fermi level may be quite different."], "values": {"mean_charges_e": {"Pa": 1.89, "Pd": -0.24, "P": -0.82}, "charges_of_unlike_sites_e": {"P1": -0.74, "P2": -0.91}, "mean_basin_volumes_Å3": {"Pa": 18.4, "Pd": 15.6, "P": 18.1}}, "structure": {"cell": {"a": 3.9, "c": 18.463}, "sites": [["Pa", "4e", 0, 0, 0.1115], ["Pd", "4d", 0, 0.5, 0.25], ["P", "4c", 0, 0.5, 0], ["P", "4e", 0, 0, 0.3403]], "relaxed_in": "r²SCAN", "starting_structure": "a calculated one from the Alexandria database"}, "ground_state": {"method": "r²SCAN", "program": "our DFT code", "energy_above_hull_meV_per_atom": 0, "magnetic_order": "none"}, "run_times": {"this_property": ["Our DFT code, r²SCAN single point with Bader charges (8 atoms, 675 k-points): 69 s on 4 vCPUs (Intel Xeon)."]}}